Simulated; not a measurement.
{"material": "amorphous Ni₆₀B₄₀", "nominal_atomic_percent": {"B": 40.0, "Ni": 60.0}, "how_its_cells_were_made": "The learned potential PET-MAD-S 1.6 cooled 6 melts of about 100 atoms (starting temperature 2200 to 2300 K) at 60 to 64 K/ps, with its pressure corrected to DFT's, to 45% of their starting temperature, and then to 300 K in a few ps. VASP, in r²SCAN at one k-point, without spin, then relaxed each glass's atoms and volume at 0 K. So fast a quench leaves more disorder than a real glass has, and the composition may really crystallise or unmix.", "cell": "Number 6 of 6. One cell's values scatter about the glass's.", "atoms_in_the_cell": {"B": 40, "Ni": 60}, "structure": {"method": "A learned potential's quench, relaxed in r²SCAN by VASP.", "cubic_cell_side_angstrom": 9.514, "positions_angstrom": {"B": [[4.76, 9.4, 4.56], [2.5, 2.13, 5.2], [6.69, 5.78, 0.92], [2.27, 7.61, 4.85], [4.63, 6.44, 6.18], [0.21, 7.35, 2.75], [0.99, 2.89, 5.87], [6.07, 6.2, 7.3], [5.93, 1.95, 1.56], [6.85, 6.87, 8.85], [4.94, 0.17, 7.67], [7.7, 1.61, 8.35], [0.58, 7.01, 9.14], [4.2, 8.2, 0.68], [6.49, 0.34, 2.05], [7.38, 8.67, 5.7], [9.07, 0.52, 8.17], [7.83, 5.52, 3.88], [4.53, 7.26, 2.33], [8.9, 2.65, 1.45], [9.17, 4.05, 8.21], [0.32, 0.24, 0.22], [4.49, 3.55, 8.1], [8.37, 0.08, 4.29], [2.66, 5.42, 1.09], [5.48, 2.67, 9.5], [7.13, 3.2, 5.88], [2.28, 2.88, 8.53], [9.35, 4.17, 0.52], [4.77, 5.32, 4.59], [1.55, 8.95, 5.97], [5.61, 2.55, 5.38], [3.45, 8.98, 8.53], [0.06, 2.85, 3.11], [1.99, 6.03, 7.3], [1.93, 5.16, 2.82], [2.21, 9.42, 2.63], [8.67, 5.81, 5.58], [2.42, 2.12, 0.65], [4.58, 3.04, 2.62]], "Ni": [[0.73, 1.17, 1.95], [0.95, 8.27, 1.24], [7.9, 7.19, 7.01], [5.98, 6.07, 2.89], [3.79, 1.63, 8.52], [8.79, 2.44, 6.9], [1.52, 4.76, 8.83], [1.41, 3.56, 1.64], [9.15, 9.4, 6.27], [7.7, 4.73, 6.99], [8.36, 7.47, 4.45], [2.83, 0.2, 4.56], [0.6, 4.71, 6.54], [8.49, 8.16, 9.23], [8.25, 4.32, 2.32], [3.82, 5.54, 7.84], [2.93, 1.92, 2.7], [3.66, 3.74, 0.44], [4.25, 7.39, 4.35], [2.45, 7.15, 2.8], [7.02, 9.43, 7.7], [2.8, 3.54, 6.76], [1.73, 1.34, 6.94], [7.64, 3.27, 9.38], [7.84, 1.79, 3.07], [6.07, 2.29, 7.51], [1.63, 3.66, 4.12], [0.48, 1.52, 4.54], [2.69, 0.2, 0.66], [5.9, 3.95, 1.55], [6.26, 7.93, 1.14], [1.19, 8.76, 8.15], [0.81, 8.74, 3.95], [4.0, 3.29, 4.56], [4.33, 1.24, 6.03], [0.72, 5.89, 1.38], [8.06, 6.66, 2.11], [4.24, 9.17, 2.5], [2.83, 5.66, 5.3], [6.32, 3.93, 4.06], [8.7, 3.79, 4.76], [0.78, 7.08, 6.15], [5.32, 4.35, 6.37], [6.47, 6.25, 5.28], [3.83, 4.91, 2.81], [8.48, 5.74, 9.17], [3.09, 7.8, 6.78], [5.98, 4.83, 8.78], [4.54, 6.12, 0.77], [7.06, 1.17, 5.42], [5.47, 8.45, 6.13], [0.46, 2.28, 9.15], [5.42, 1.51, 3.54], [6.4, 8.69, 3.76], [0.49, 5.83, 3.97], [7.97, 0.99, 0.66], [5.47, 0.47, 0.2], [8.39, 8.97, 2.4], [2.57, 7.08, 9.27], [5.08, 7.73, 8.4]]}}, "density": {"method": "The volume that VASP's r²SCAN gave after the learned potential's quench.", "known_error": "Against 31 measured amorphous metals it was 3% high on average, and its root-mean-square error in a change was 9%.", "g_per_cm3": 7.62}, "resistivity": {"method": "Calculated by the Kubo–Greenwood formula, in r²SCAN without spin, by our plane-wave PAW DFT code, at 500 eV on a shifted 3×3×3 mesh. The formula's delta function is broadened to a half-width of 0.1 eV at 1/e of its height. The conductivity is averaged over the axes. The structure is VASP's relaxed one, with no thermal motion, so the temperature enters only by the Fermi function. Spin–orbit coupling, localisation beyond the cell, and a real sample's impurities, voids and surfaces are left out.", "known_error": "It narrowly missed our bar on 93 measured amorphous metals with under 40% of Mn, Fe and Co. It was about 10% low on average, and the root-mean-square error of the logarithm was 26% (32% among films), against 53% for one constant. By a split made afterwards, the 71 that are based on transition metals give 21% against 28%, with 83% of clearly different pairs in the right order, where our bar is 85%. All ten that measure over 300 µΩ cm came out at 0.4 to 0.7 of that. Only one of the 93 held nitrogen, and none was a boride or phosphide of an early transition metal.", "at_300_k_microohm_cm": 152.0, "at_other_broadenings_microohm_cm": {"0.05 eV": 154.0, "0.2 eV": 160.0, "0.4 eV": 166.0}, "notes_on_the_results": {"cautions": ["Among the checked alloys that were calculated at 100 to 200 µΩ cm, one constant did as well as this method (22%), so a small difference from another such alloy may not be real."]}}, "density_of_states": {"method": "Our sums over the same levels, in r²SCAN without spin, by our plane-wave PAW DFT code, each broadened by exp(−x²/s²) with s = 0.15 eV, and counting both spins.", "known_error": "It wasn't checked against measurements. A measured Sommerfeld coefficient is larger than the bare one, by the electrons' coupling to vibrations and spins.", "at_the_fermi_level_per_ev_and_atom": 0.4}, "run_times": ["r²SCAN ground state and Kubo–Greenwood sums in our DFT code (100 atoms): 111 s on 16 vCPUs (AMD EPYC)."]}